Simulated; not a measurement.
{"formula": "Cr3B4", "space_group": "Immm", "property": "plasma frequency and Fermi velocity", "method": {"name": "r²SCAN", "program": "The DFT code and BoltzTraP2 26.3.1", "known_error": "In our tests on 28 metals, its plasma frequencies missed the measured ones by 13% in the median and were mostly too high, most of all in the magnets Fe and FeSn, at 1.7 and 2.6 times the measured."}, "notes": ["BoltzTraP2 interpolated the bands from 457 irreducible k-points. The sums over the Fermi surface are at 300 K, without spin–orbit coupling, averaged over magnetic domains. The plasma frequency is Drude's, unscreened. All electrons are taken to have one mean free path λ, which isn't calculated. Correlations that make electrons heavier are left out.", "These are the figures of the magnetic order that is given, and can change much with that order.", "The remaining notes are on the crystal's structure and ground state.", "r²SCAN puts the magnetic metals Cr, Fe and Co too low in energy beside many of their compounds, so one that has been made can seem unstable, most of all where that element is among its competing phases.", "r²SCAN can give a metal moments that are too large, or that the real one lacks, and can choose the wrong order."], "caution": "The crystal's structure or ground state is in some doubt; see the notes after the results.", "structure": {"cell": {"a": 2.913, "b": 3.066, "c": 12.849}, "sites": [["Cr", "2a", 0, 0, 0], ["Cr", "4j", 0.5, 0, 0.1853], ["B", "4i", 0, 0, 0.4337], ["B", "4j", 0.5, 0, 0.3592]], "relaxed_in": "r²SCAN", "starting_structure": "a measured one from the Crystallography Open Database"}, "values": {"plasma_frequency_eV": 2.82, "rms_fermi_velocity_1e5_m_per_s": 2.38, "resistivity_times_mean_free_path_1e-16_ohm_m2": 15.8, "lowest_plasma_frequency_eV": 2.34, "highest_plasma_frequency_eV": 3.53, "resistivity_times_mean_free_path_along_best_axis_1e-16_ohm_m2": 9.93, "resistivity_times_mean_free_path_along_worst_axis_1e-16_ohm_m2": 23.7}, "ground_state": {"method": "r²SCAN", "program": "dft", "energy_above_hull_meV_per_atom": 11, "magnetic_order": "antiferromagnetic"}, "notes_on_the_results": {"notes": ["The plasma frequency is 3.53 eV along b, 2.42 along a and 2.34 along c, with a root mean square of 2.82.", "The resistivity times λ is 9.93 × 10⁻¹⁶ Ω m² along b, 21.3 along a and 23.7 along c, with a harmonic mean of 15.8.", "The remaining notes are on the crystal's structure and ground state.", "In its magnetic order, a distortion strains the crystal by up to 0.5%, which is averaged out in the structure that is given."]}, "run_times": {"this_property": ["r²SCAN single point with band energies, 3 runs (14 atoms, 756 k-points, spin-polarised): from 51 s (bands at 457 k-points) to 63 s (bands at 205 k-points) on 16 vCPUs (AMD EPYC), summing to 2.9 min.", "BoltzTraP2, band interpolation and Boltzmann transport, 2 runs (14 atoms, 12 bands): 5 s (205 irreducible k-points) and 6 s (457 irreducible k-points) on 4 vCPUs (AMD EPYC).", "Together these used 47 vCPU-minutes."]}}